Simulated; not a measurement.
{"formula": "ZnSbO2Cl", "space_group": "P2_1/m", "property": "relaxed structure and formation energy", "method": {"name": "r²SCAN+rVV10", "program": "dft", "known_error": "On layered crystals in our tests, it missed measured formation enthalpies by 0.08 eV per atom and volumes by 1.9% on average. Its competing phases and elements may have used any of our builds. Put on one zero, their energies agreed within 0.13 meV per atom in nine of ten, but about one magnetic run in fifty ended in another state."}, "notes": ["The values with spin–orbit coupling rest on a further run, with no atom moved. All the others leave it out.", "The hull is built from a list of measured and predicted phases of these elements, in the same method. Most of those were relaxed by a learned potential and then loosely by DFT, which in a few left the potential's cell as it was.", "A label such as O1 counts that element's sites, in the structure's order.", "The formation energy is relative to hcp Zn, rhombohedral Sb, O₂ molecules and Cl₂ molecules.", "Our list of phases has no other structure of this formula, so none was compared.", "The gap in r²SCAN+rVV10 is typically 20 to 30% too narrow, by our tests."], "values": {"formation_energy_eV_per_atom": -1.494, "energy_above_hull_meV_per_atom": 14, "cohesive_energy_eV_per_atom": 3.79, "band_gap_eV": 3.15, "gap_is_direct": false, "least_direct_gap_eV": 3.53, "density_g_per_cm3": 5.24, "volume_Å3_per_atom": 16.13, "magnetic_order": "none", "formation_energy_with_spin_orbit_eV_per_atom": -1.487, "band_gap_with_spin_orbit_eV": 3.13, "least_direct_gap_with_spin_orbit_eV": 3.51, "dimensions_of_bonding": 2, "is_polar": false, "nearest_neighbours_Å": {"Sb–O": 2.02, "Zn–O": 2.02, "Zn–Cl": 2.26}, "neighbours": {"Zn": "4 O (1 at 2.02, 2 at 2.12 and 1 at 2.22 Å) and 1 Cl at 2.26 Å [ZnO₄Cl square pyramid]", "Sb": "4 O (1 at 2.02, 1 at 2.13 and 2 at 2.17 Å) and 2 Cl at 3.14 Å [1 more Cl at 3.30 Å]", "O1": "1 Sb at 2.02 Å and 3 Zn (1 at 2.02 and 2 at 2.12 Å)", "O2": "3 Sb (1 at 2.13 and 2 at 2.17 Å) and 1 Zn at 2.22 Å", "Cl": "1 Zn at 2.26 Å and 2 Sb at 3.14 Å"}, "shortest_distances_of_other_pairs_Å": {"Zn–Zn": 3.01, "Zn–Sb": 3.28, "Sb–Sb": 3.49}, "lowest_mixture_of_other_formulas": [{"formula": "ZnSb2O3Cl2", "space_group": "Pnma", "share_of_atoms": 0.8, "formation_energy_eV_per_atom": -1.47, "structure_is_from": "the Materials Project"}, {"formula": "ZnO", "space_group": "P6_3mc", "share_of_atoms": 0.2, "formation_energy_eV_per_atom": -1.665, "structure_is_from": "the Materials Project"}], "energy_above_that_mixture_meV_per_atom": 14}, "structure": {"cell": {"a": 5.726, "b": 3.95, "c": 7.18, "beta": 83.29}, "sites": [["Zn", "2e", 0.1276, 0.25, 0.1093], ["Sb", "2e", 0.2001, 0.25, 0.6034], ["O", "2e", 0.0052, 0.25, 0.8564], ["O", "2e", 0.9536, 0.25, 0.4031], ["Cl", "2e", 0.5005, 0.25, 0.182]], "relaxed_in": "r²SCAN+rVV10", "before_relaxation": {"source": "a calculated one, made by putting other elements into a structure from the Materials Project or the Crystallography Open Database and relaxing it with the learned potential PET-OMat", "space_group": "P2_1/m", "cell": {"a": 6.409, "b": 4.083, "c": 7.089, "beta": 90.89}, "sites": [["Zn", "2e", 0.1145, 0.25, 0.1276], ["Sb", "2e", 0.1829, 0.25, 0.6208], ["O", "2e", 0.0075, 0.25, 0.8572], ["O", "2e", 0.9519, 0.25, 0.3992], ["Cl", "2e", 0.4513, 0.25, 0.2173]]}}, "notes_on_the_results": {"notes": ["DFT reaches this structure both by itself and after a learned potential has taken the relaxation's first steps. No distortion of lower symmetry was looked for, except any that an order of spins or orbitals brings, so the crystal may be unstable against one.", "Through its 4 O and 1 Cl, Zn shares edges with 2 Zn and 2 Sb, and corners with 2 Zn (Zn–O–Zn 137°) and 4 Sb. Through its 4 O and 2 Cl, Sb shares edges with 2 Zn and 4 Sb, and corners with 4 Zn.", "The strongest bonds, judged by their lengths, form layers, and the shortest contact between those is Sb–Cl at 3.14 Å. The longer bonds between the layers would make it count as three-dimensional if all were about 0.1 Å shorter, so calling it layered says little about how firmly the layers hold.", "No moments survive from a start with parallel spins.", "The band gap is indirect, from the zone-boundary point k = (0.5, 0, 0.5) to Γ. The least direct gap lies at Γ. Here k is in the reciprocal axes of the conventional cell."]}, "run_times": {"relaxation_and_ground_state": ["r²SCAN+rVV10 single point, 3 runs (10 atoms): from 6 s (50 k-points) to 13 s (48 k-points, spin-polarised) on 4 vCPUs, summing to 29 s.", "r²SCAN+rVV10 relaxation, 2 runs (10 atoms): 8 s (240 k-points, 2 steps) and 12 s (60 k-points, 9 steps) on 16 vCPUs (AMD EPYC).", "r²SCAN+rVV10 relaxation, 2 runs (10 atoms): 11 s (50 k-points, 5 steps) and 21 s (36 k-points, 9 steps) on 4 vCPUs (Intel Xeon).", "r²SCAN+rVV10 single point with band energies (10 atoms, 60 k-points, bands at 125 k-points): 7 s on 16 vCPUs (AMD EPYC).", "r²SCAN+rVV10 single point with band energies, 2 runs (10 atoms, 60 k-points): 7 s (bands at 20 k-points) and 8 s (bands at 10 k-points) on 4 vCPUs (Intel Xeon).", "r²SCAN+rVV10+SOC single point with band energies (10 atoms, 50 k-points, bands at 14 k-points): 7 s on 16 vCPUs (AMD EPYC).", "Together these used 14 vCPU-minutes."]}}